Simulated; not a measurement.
{"series": "Binding of F⁻, to give Ge(IV) with n × fluoride, at a net charge of +4 − n", "what_changes": "the number of ligands, n", "about": "These values are gathered from the members' own records, and the series may have further members that aren't given here. A pair of members is compared in the methods that have both. The methods disagree on it if two put it in opposite orders, each by more than any stated margin, and it's otherwise too close to tell if one is within that margin. Signs are counted likewise. A percentage is null where the mean size is within the margin. Agreement between methods doesn't show that they're right.", "quantities": [{"quantity": "log₁₀ K of binding, with 12 outer waters", "methods_and_checks": ["Single points in def2-TZVPD and SMD water, with any CCSD(T) in a local approximation (DLPNO) and near its basis limit, on B3LYP-D4's structures and vibrations of the lowest forms that a learned potential proposed, at 25 °C. Any CCSD(T) has ωB97M-V's outer waters. All methods share their arrangements, which scatter by about 6 kJ/mol a solute, so small differences between members may be chance. Against 553 binding constants that were measured, or follow from measured constants, ωB97M-V's values with 12 outer waters were 2.5 powers of ten off on average (50% of their mean size), with a mean error of +1.8. The other methods' average misses were: PBE0-D3(BJ) 3.3, r²SCAN-D4 2.9, CCSD(T) 2.5 (on 131). Between like-charged cases that differ only in the ion or the ligand, the 2741 changes were off by 67% of their measured mean size, and 92% of the 1754 of a power of ten or more had the right sign. Within one oxidation state, the 2708 changes were off by 67% of their measured mean size, and 92% of the 1736 of a power of ten or more had the right sign. The check of ωB97M-V, whose marks were 2 powers of ten, 50% and 85%, was missed."], "members": [{"member": "n = 5", "note": "[GeF₄(H₂O)₂] + F⁻ ⇌ [GeF₅(H₂O)]⁻ + H₂O.", "ωB97M-V": 1.0, "PBE0-D3(BJ)": 1.8, "r²SCAN-D4": 0.3, "CCSD(T)": 2.0}, {"member": "n = 6", "note": "[GeF₅(H₂O)]⁻ + F⁻ ⇌ [GeF₆]²⁻ + H₂O.", "ωB97M-V": 3.3, "PBE0-D3(BJ)": 1.6, "r²SCAN-D4": 1.6, "CCSD(T)": 3.7}], "agreement": {"margin": 0.5, "all methods": {"on_each_member's_sign": {"agree": 1, "disagree": 0, "too_close_to_tell": 1}, "on_each_pair's_order": {"agree": 0, "disagree": 0, "too_close_to_tell": 1}}, "PBE0-D3(BJ) against ωB97M-V": {"on_each_member's_sign": {"agree": 2, "disagree": 0}, "on_each_pair's_order": {"agree": 0, "disagree": 0, "too_close_to_tell": 1}, "mean_difference": -0.45, "mean_absolute_difference_as_percent_of_the_mean_size": 58.1, "mean_absolute_difference_in_changes_between_members_as_percent_of_their_mean_size": 108.7}, "r²SCAN-D4 against ωB97M-V": {"on_each_member's_sign": {"agree": 1, "disagree": 0, "too_close_to_tell": 1}, "on_each_pair's_order": {"agree": 1, "disagree": 0}, "mean_difference": -1.2, "mean_absolute_difference_as_percent_of_the_mean_size": 55.8, "mean_absolute_difference_in_changes_between_members_as_percent_of_their_mean_size": 43.5}, "CCSD(T) against ωB97M-V": {"on_each_member's_sign": {"agree": 2, "disagree": 0}, "on_each_pair's_order": {"agree": 1, "disagree": 0}, "mean_difference": 0.7, "mean_absolute_difference_as_percent_of_the_mean_size": 32.6, "mean_absolute_difference_in_changes_between_members_as_percent_of_their_mean_size": 26.1}}}, {"quantity": "log₁₀ K of binding, with no outer waters", "methods_and_checks": ["Single points in def2-TZVPD and SMD water, with any CCSD(T) in a local approximation (DLPNO) and near its basis limit, on B3LYP-D4's structures and vibrations of the lowest forms that a learned potential proposed, at 25 °C. Each species' form was chosen by ωB97M-V, allowing for outer waters, and so needn't be its lowest without them, or in another method. Against 553 binding constants that were measured, or follow from measured constants, ωB97M-V's values with no outer waters were 9.3 powers of ten off on average (185% of their mean size), with a mean error of +9.3. The other methods' average misses were: PBE0-D3(BJ) 10.0, r²SCAN-D4 10.1, LC-ωPBE-D3(BJ) 10.4, CCSD(T) 9.1 (on 188). Between like-charged cases that differ only in the ion or the ligand, the 2741 changes were off by 121% of their measured mean size, and 93% of the 1754 of a power of ten or more had the right sign. Within one oxidation state, the 2708 changes were off by 120% of their measured mean size, and 93% of the 1736 of a power of ten or more had the right sign. The check of ωB97M-V, whose marks were 2 powers of ten, 50% and 85%, was missed."], "members": [{"member": "n = 5", "note": "[GeF₄(H₂O)₂] + F⁻ ⇌ [GeF₅(H₂O)]⁻ + H₂O.", "ωB97M-V": 21.1, "PBE0-D3(BJ)": 21.0, "r²SCAN-D4": 21.9, "LC-ωPBE-D3(BJ)": 20.4, "CCSD(T)": 22.1}, {"member": "n = 6", "note": "[GeF₅(H₂O)]⁻ + F⁻ ⇌ [GeF₆]²⁻ + H₂O.", "ωB97M-V": 16.8, "PBE0-D3(BJ)": 16.6, "r²SCAN-D4": 17.5, "LC-ωPBE-D3(BJ)": 16.2, "CCSD(T)": 17.2}], "agreement": {"margin": 0.5, "all methods": {"on_each_member's_sign": {"agree": 2, "disagree": 0}, "on_each_pair's_order": {"agree": 1, "disagree": 0}}, "PBE0-D3(BJ) against ωB97M-V": {"on_each_member's_sign": {"agree": 2, "disagree": 0}, "on_each_pair's_order": {"agree": 1, "disagree": 0}, "mean_difference": -0.15, "mean_absolute_difference_as_percent_of_the_mean_size": 0.8, "mean_absolute_difference_in_changes_between_members_as_percent_of_their_mean_size": 2.3}, "r²SCAN-D4 against ωB97M-V": {"on_each_member's_sign": {"agree": 2, "disagree": 0}, "on_each_pair's_order": {"agree": 1, "disagree": 0}, "mean_difference": 0.75, "mean_absolute_difference_as_percent_of_the_mean_size": 4.0, "mean_absolute_difference_in_changes_between_members_as_percent_of_their_mean_size": 2.3}, "LC-ωPBE-D3(BJ) against ωB97M-V": {"on_each_member's_sign": {"agree": 2, "disagree": 0}, "on_each_pair's_order": {"agree": 1, "disagree": 0}, "mean_difference": -0.65, "mean_absolute_difference_as_percent_of_the_mean_size": 3.4, "mean_absolute_difference_in_changes_between_members_as_percent_of_their_mean_size": 2.3}, "CCSD(T) against ωB97M-V": {"on_each_member's_sign": {"agree": 2, "disagree": 0}, "on_each_pair's_order": {"agree": 1, "disagree": 0}, "mean_difference": 0.7, "mean_absolute_difference_as_percent_of_the_mean_size": 3.7, "mean_absolute_difference_in_changes_between_members_as_percent_of_their_mean_size": 14.0}}}, {"quantity": "the product's shortest bond from the centre to that ligand, in Å", "methods_and_checks": ["B3LYP-D4 in C-PCM water, with no outer waters. Each species' form was chosen by ωB97M-V, allowing for outer waters, and so needn't be its lowest without them, or in another method."], "members": [{"member": "n = 5", "note": "In [GeF₅(H₂O)]⁻.", "B3LYP-D4": 1.8}, {"member": "n = 6", "note": "In [GeF₆]²⁻.", "B3LYP-D4": 1.834}]}]}